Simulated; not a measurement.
{"formula": "Cs4MnGe3Br12", "space_group": "Im-3m", "property": "refractive index and optical absorption", "method": {"name": "r²SCAN+U+rVV10 by independent particles, moved to HSE06's gap, without excitons, local fields, phonons or spin–orbit coupling", "program": "dft", "known_error": "We have no test on magnets, and in our tests on 54 other crystals with direct gaps over 1.2 eV, it missed the refractive index measured below the gap by 3% on average."}, "notes": ["In a magnet one shift for all transitions is crude, and those within an ion's own shell, which colour many such crystals, are missing. Its magnetic order, with its orbitals, has less symmetry than the given structure, and so adds to any difference between polarisations. Domains, or warmth, would average that part out.", "The onsets share the error of HSE06's gap. We have no test on such magnets, and in our tests on 44 magnetic insulators of 3d metals HSE06 missed the measured gap by 0.7 eV on average.", "The remaining notes are on the crystal's structure and ground state.", "In our tests on five chlorides and bromides, the gap in r²SCAN with a U was up to 1.5 eV too narrow.", "r²SCAN+U+rVV10 can choose the wrong magnetic order, or give one to a crystal that really has none."], "caution": "Some of these results are doubtful; see the notes after them.", "values": {"refractive_index_at_long_wavelengths": 2.33, "electronic_permittivity": 5.42, "refractive_index_at_589_nm": 2.86, "abbe_number": null, "onset_of_direct_absorption_at_1_per_μm_eV": 2.13, "onset_above_band_gap_eV": 0.02, "onset_of_direct_absorption_at_10_per_μm_eV": 2.44, "direct_absorption_at_589_nm_per_μm": 0.52, "efficiency_of_an_ideal_solar_cell_0.5_μm_thick_by_direct_absorption_percent": 19.7}, "structure": {"cell": {"a": 10.935}, "sites": [["Cs", "8c", 0.25, 0.25, 0.25], ["Mn", "2a", 0, 0, 0], ["Ge", "6b", 0, 0.5, 0.5], ["Br", "12d", 0.25, 0, 0.5], ["Br", "12e", 0.2455, 0, 0]], "relaxed_in": "r²SCAN+U+rVV10 (U = 1.7 eV on Mn)", "starting_structure": "a calculated one from the Alexandria database"}, "ground_state": {"method": "r²SCAN+U+rVV10", "program": "dft", "energy_above_hull_meV_per_atom": 19, "magnetic_order": "antiferromagnetic"}, "notes_on_the_results": {"notes": ["Every transition is moved up by 0.41 eV, which makes the least direct gap 2.10 eV, as in HSE06. That is also its band gap. The calculated cell, of 40 atoms, is nearly 8 copies of a smaller one, whose bands it folds together, so the least direct gap here may be an indirect gap of that smaller cell.", "The transition across r²SCAN+U+rVV10's least direct gap is allowed: its Kane energy 2|p|²/m is 9.28 eV, as a mean over polarisations. That is summed over the 3 transitions within about 0.03 eV of the lowest.", "Up to 9 eV, the mean ε₂, smoothed by 0.1 eV, has peaks of 7.3 at 2.8 eV, 4.8 at 4.3 eV and 4.9 at 8.3 eV.", "Light of 589 nm lies above the direct gap, so the index there is the real part of a complex one, which we haven't tested and which can change fast with the wavelength. The mean index rises by 0.7120 from 656 to 486 nm, for an Abbe number of 2.6, which doesn't count, since the crystal absorbs at or near those wavelengths.", "Sunlight (AM1.5G) offers 12.5 mA/cm² above the band gap of 2.10 eV, of which a film 500 nm thick on a mirror, with no reflection at its front, absorbs 11.9. With only the radiative loss of a perfect absorber with that gap, a film's efficiency would be 19.7%.", "The order of its spins splits polarisations that the given structure makes alike, so the spread of the onsets is unsure, and the birefringence may owe something to that order."]}, "run_times": {"this_property": ["HSE06 single point with band energies (40 atoms, 4 k-points, bands at 5 k-points, spin-polarised): 84 s on 32 vCPUs (Intel Xeon).", "PBEsol+U single point (40 atoms, 3 k-points, spin-polarised): 37 s on 4 vCPUs (Intel Xeon).", "HSE06 single point (40 atoms, 4 k-points, spin-polarised): 33 s on 32 vCPUs (Intel Xeon).", "r²SCAN+U+rVV10 single point with independent-particle optics (40 atoms, 32 k-points, 411 bands, k·p interpolation between the k-points, spin-polarised): 14 min on 16 vCPUs (Intel Xeon).", "r²SCAN+U+rVV10 single point with independent-particle optics (40 atoms, 32 k-points, 1 k-point for the optics, 88 empty bands, spin-polarised): 2.5 min on 16 vCPUs (Intel Xeon).", "Together these used 5.4 vCPU-hours."]}}